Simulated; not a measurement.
{"formula": "Au2GeBi", "space_group": "R-3m", "property": "orbital make-up of the electronic states", "method": {"name": "r²SCAN, with Löwdin's projections of the states", "program": "our DFT code", "known_error": "In our tests on 61 crystals, our DFT code and VASP agreed within 0.05 eV on a centre and 1 point on a share nine times in ten, but another choice of orbitals often changes a share by 10 to 60% of itself, and typically moves a centre by 0.1 eV, or by 0.3 for an early metal's d and 0.7 for a metal's p."}, "notes": ["Our DFT code projects the states on free atoms' orbitals, made orthogonal by Löwdin's method, and our own script averages over energy, so counts and shares are approximate.", "A shell's centre is the mean energy of the middle 80% of its filled states, over all its element's atoms, and its marks are the means around their 10% and 90% points. Its count includes its share of the bonds, so a formally empty shell has one too.", "Energies are from the Fermi level, and states are counted down to −12 eV, or −17 for Ge 4s, Ge 4p, Bi 6s and Bi 6p. A shell may have gaps between its marks, so its centre is a mean and needn't be a level. Weight in a distant band can pull a mark far out, and the centre too.", "Densities of states are of both spins, and are converged to about 5%, except beside narrow peaks and in dips. Those at the Fermi level are averaged over about 0.1 eV, so beside a steep edge they take in its tail.", "The rest of the states lies in shells that aren't named, such as most elements' outer s, or in no orbital, as between the atoms. Most metals' empty p shells aren't projected on, so their neighbours' counts and shares take in part of that weight.", "These states are calculated without spin–orbit coupling, which would split Au 5d and Bi 6p."], "structure": {"cell": {"a": 4.034, "c": 18.818}, "sites": [["Au", "6c", 0, 0, 0.2649], ["Ge", "3a", 0, 0, 0], ["Bi", "3b", 0, 0, 0.5]], "relaxed_in": "r²SCAN", "starting_structure": "a calculated one from the Alexandria database"}, "values": {"filled_shells": {"Au 5d": {"electrons_per_atom": 9.6, "centre_eV": -4.86, "lower_mark_eV": -6.0, "upper_mark_eV": -3.5}, "Ge 4s": {"electrons_per_atom": 1.7, "centre_eV": -8.38, "lower_mark_eV": -10.3, "upper_mark_eV": -2.0}, "Ge 4p": {"electrons_per_atom": 2.8, "centre_eV": -3.67, "lower_mark_eV": -6.6, "upper_mark_eV": -0.4}, "Bi 6s": {"electrons_per_atom": 1.9, "centre_eV": -11.02, "lower_mark_eV": -12.3, "upper_mark_eV": -4.5}, "Bi 6p": {"electrons_per_atom": 3.1, "centre_eV": -3.31, "lower_mark_eV": -6.3, "upper_mark_eV": -0.5}}, "states_at_the_fermi_level_per_eV_per_atom": 0.41, "mean_states_per_eV_per_atom_in_ranges_from_the_fermi_level": {"−1.5 to 0 eV": 0.42, "−0.3 to 0 eV": 0.43, "0 to 0.3 eV": 0.39, "0 to 1.5 eV": 0.45}, "shares_at_the_fermi_level_percent": {"Ge 4p": 36, "Bi 6p": 35, "Au 5d": 13, "Ge 4s": 3, "Bi 6s": 1, "the rest": 12}, "states_at_the_fermi_level_per_eV_per_atom_of_its_element": {"Au 5d": 0.1, "Ge 4s": 0.048, "Ge 4p": 0.59, "Bi 6s": 0.016, "Bi 6p": 0.58}}, "ground_state": {"method": "r²SCAN", "program": "our DFT code", "energy_above_hull_meV_per_atom": 78, "magnetic_order": "none"}, "notes_on_the_results": {"notes": ["Within 1.5 eV of the Fermi level the density of states, per eV and atom and averaged over about 0.1 eV, is highest (0.51) at +1.30 eV. Within 1.5 eV of the Fermi level it is lowest (0.37) at the lower end of that range."]}, "run_times": {"this_property": ["Our DFT code, r²SCAN single point with density of states (4 atoms, 10×10×10 k-mesh, 19×19×19 k-mesh for the density of states): 9 s on 16 vCPUs (AMD EPYC)."]}}